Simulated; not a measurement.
{"formula": "ScAl(BO3)2", "space_group": "R-3", "property": "surface energy and band edges", "of": {"face": "(0 1 -1 2)", "termination": "BO, with 2 O at 0.96 Å beneath it as cut"}, "method": {"name": "r²SCAN on a slab, with HSE06 for the band edges that are marked so", "program": "dft", "known_error": "In our tests on ten faces, ionisation energies were on average 0.4 eV off in HSE06 and 0.8 in r²SCAN, and up to 1.1 and 1.7 too low (MgO), and seven faces' affinities 0.3 and 0.4 eV off on average, and up to 0.9 and 1.2; the surface energy is untested."}, "notes": ["The band edges are the crystal's own, and leave out the face's states in the gap.", "The cut parts a slightly buckled plane of atoms, and a face that ends in the whole plane can have very different values.", "The cut breaks 7.8 B–O (1.38 Å) and 7.8 Sc–O (2.14 Å) bonds per nm², for the two new faces together.", "The slab is bare and stoichiometric. A learned potential (PET-OMat) chose its cut and starting positions, from which r²SCAN relaxed it, with its middle held. A reconstruction may have been missed.", "The remaining notes are on the crystal's structure and ground state.", "The gap in r²SCAN is typically 20 to 30% too narrow, by our tests."], "values": {"surface_energy_J_per_m2": 1.3, "ionisation_energy_eV": 8.45, "electron_affinity_eV": 3.47, "ionisation_energy_hse06_eV": 9.27, "electron_affinity_hse06_eV": 2.83, "gap_at_face_eV": 4.26, "filled_surface_states_above_valence_top_eV": 0.72, "tensile_surface_stress_averaged_over_directions_N_per_m": 1.3, "outer_atoms_move_out_from_slab_middle_A": {"O": -0.17, "B": -0.53}}, "structure": {"cell": {"a": 4.603, "c": 14.594}, "sites": [["Sc", "3a", 0, 0, 0], ["Al", "3b", 0, 0, 0.5], ["B", "6c", 0, 0, 0.2425], ["O", "18f", 0.0226, 0.3097, 0.2443]], "relaxed_in": "r²SCAN", "starting_structure": "a calculated one, made by putting other elements into a structure from the Materials Project or the Crystallography Open Database and relaxing it with the learned potential PET-OMat", "slab": {"atoms": 50, "thickness_A": 17.5, "surface_cell": {"a": 4.6, "b": 5.54, "gamma": 90.0}}}, "ground_state": {"method": "r²SCAN", "program": "dft", "energy_above_hull_meV_per_atom": 2, "magnetic_order": "none"}, "notes_on_the_results": {"notes": ["Relaxing forms new B–O bonds of 1.42 Å in place of severed ones."]}, "run_times": {"this_property": ["The learned potential PET-OMat, first guess at the structure, which DFT may not use (10 atoms): 15 s on 4 vCPUs (Intel Xeon).", "The learned potential PET-OMat, screening and relaxations of candidate slabs, 3 runs (at most 128 atoms): from 98 s (1 face) to 8.0 min (14 faces) on 16 vCPUs, summing to 11 min.", "r²SCAN relaxation in a fixed cell (40 atoms, 12 k-points, cell with vacuum, 5 steps): 27 s on 4 vCPUs (AMD EPYC 9R45).", "r²SCAN single point, 2 runs: 7 s (10 atoms, 135 k-points) and 19 s (40 atoms, 15 k-points, cell with vacuum) on 4 vCPUs.", "r²SCAN relaxation in a fixed cell, 5 runs (cell with vacuum): from 10 s (30 atoms, 12 k-points, 6 steps) to 36 s (100 atoms, 9 k-points, 6 steps) on 16 vCPUs (AMD EPYC), summing to 1.7 min.", "r²SCAN single point, 6 runs (cell with vacuum): from 9 s (30 atoms, 20 k-points) to 23 s (100 atoms, 9 k-points) on 16 vCPUs (AMD EPYC), summing to 87 s.", "r²SCAN single point, 4 runs: from 6 s (10 atoms, 140 k-points) to 19 s (40 atoms, 6 k-points, cell with vacuum) on 4 vCPUs (AMD EPYC), summing to 49 s.", "r²SCAN single point with band energies, 3 runs (cell with vacuum): from 22 s (60 atoms, 15 k-points, bands at 29 k-points) to 51 s (100 atoms, 9 k-points, bands at 20 k-points) on 16 vCPUs (AMD EPYC), summing to 97 s.", "r²SCAN single point with band energies, 2 runs (10 atoms, bands at 1 k-point): 4 s (81 k-points) and 6 s (4×4×4 k-mesh) on 4 vCPUs (AMD EPYC).", "HSE06 single point with band energies (10 atoms, 4×4×4 k-mesh, bands at 3 k-points): 10 s on 16 vCPUs (Intel Xeon).", "HSE06 single point, 3 runs (cell with vacuum): from 25 s (30 atoms, 9 k-points) to 58 s (70 atoms, 4 k-points) on 16 vCPUs (AMD EPYC), summing to 1.9 min.", "Together these used 5.0 vCPU-hours.", "These runs were for 3 cuts of its faces together."]}}